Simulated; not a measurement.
{"guest": "Ge", "face": "Ta(110)", "about": "Ge in place of Ta, from the face inwards. That bears on whether it gathers at the face of a growing film of Ta, or is buried in it.", "method": "Plane-wave PAW DFT in VASP 6.6.1, with its usual datasets at 450 eV. rev-vdW-DF2 made the structures, from the proposals of the learned potential PET-MAD. RPBE, BEEF-vdW and r²SCAN+rVV10 are single points on those, with all lengths scaled to each one's own lattice. The face is an ideal one, in a small cell with no other defect, and energies are electronic unless they say otherwise. The slab is Ta48, 11.6 Å thick with its lowest 16 atoms held, in a cell of 0.62 nm² by 25.2 Å. Its k-mesh is 3×3 for structures and 4×4 shifted for energies, which are extrapolated from a Gaussian smearing of 0.2 eV, and have a dipole correction. The slab's runs have no spin, and each state was tested for a magnet from one start in rev-vdW-DF2. Against rev-vdW-DF2's, lengths are +1.2% in RPBE, +0.7% in BEEF-vdW, +0.1% in r²SCAN+rVV10. The guest is counted from solid Ge, and the atom that it replaces from solid Ta.", "search": "One Ta atom was replaced in each of 3 of its planes. At each site, PET-MAD relaxed 32 starts up to 1.5 Å off the site, and DFT the lowest one or two that stayed within 2.4 Å of it and left the other atoms on theirs. Any structure in which whole planes of the film had slid was set aside, even if lower, since these values are for the unfaulted film. The guest may be lower between the atoms, on top of the face, or where a neighbour has filled the site, none of which is sought here, and nor is any barrier.", "known_errors": ["Our check against measurements, mostly quoted ones, had only lone atoms in pure metals, with no halogen and only two on a lattice site. It added the interstitials' zero-point energies. For the deepest H's energy against the enthalpy of solution in the bulk, in 14 cases (H), rev-vdW-DF2 was off by a mean 0.11 eV (24% of their mean size), and by 21% in the changes between them, which met our mark. The first figure is 42% in RPBE, 52% in BEEF-vdW and 23% in r²SCAN+rVV10. For the face's state against the deepest, beside the enthalpy of segregation, in 15 cases (C, S, Si and H), rev-vdW-DF2 was off by a mean 0.29 eV (23% of their mean size), and by 56% in the changes between them, which missed our mark. The first figure is 25% in RPBE, 25% in BEEF-vdW and 30% in r²SCAN+rVV10. Those on a lattice site were off by 0.70 eV (50%) and 0.75 eV (79%), against measurements that we had marked beforehand as weak.", "In random samples, the differences between a case's states and tops moved by a mean 0.01 eV (1% of their mean size) and at most 0.10 eV, in 174 cases, with two more k-points each way in rev-vdW-DF2. Lone atoms' formation energies then moved by a mean 0.01 eV (1% of their mean size) and at most 0.14 eV, in 171 cases. The Bader charges' grid wasn't tested.", "Our DFT code, a second code with its own datasets, differed on the energies between states and tops by a mean 0.02 eV (1% of their mean size) and at most 0.14 eV, in 122 cases, and in r²SCAN+rVV10 by a mean 0.02 eV (1% of their mean size) and at most 0.15 eV, in 122 cases. It didn't repeat the formation energies.", "On lattice sites, a larger slab moved those differences in rev-vdW-DF2 by a mean 0.11 eV (13% of their mean size) and at most 0.53 eV, in 18 cases, and the formation energies by a mean 0.09 eV (5% of their mean size) and at most 0.59 eV, in 20 cases.", "Between the atoms, a larger slab moved those differences in rev-vdW-DF2 by a mean 0.08 eV (4% of their mean size) and at most 0.37 eV, in 9 cases, and the formation energies by a mean 0.05 eV (4% of their mean size) and at most 0.20 eV, in 9 cases.", "With three times the starts, on the same potential, 1 of 119 states and 1 of 15 tops were new or over 0.05 eV lower."], "sites": [{"site_under_the_outermost_atoms_Å": 0.0, "the_guest_lies": "in the site", "formation_energy_eV": {"rev-vdW-DF2": -1.22, "RPBE": -1.18, "BEEF-vdW": -1.2, "r²SCAN+rVV10": -1.43, "range": "0.25 eV, 20% of their mean size", "signs": "agree"}, "energy_over_that_at_4.6_Å_eV": {"rev-vdW-DF2": -0.86, "RPBE": -0.9, "BEEF-vdW": -0.95, "r²SCAN+rVV10": -0.92, "range": "0.09 eV, 10% of their mean size", "signs": "agree"}, "in_rev-vdW-DF2": {"move_off_the_site_Å": 0.06, "height_over_the_clean_face's_outermost_atoms_Å": -0.06, "nearest_neighbours_Å": {"Ta": [2.79, 2.79, 2.94, 2.94, 2.94, 2.94, 3.18, 3.18, 3.28, 3.28]}, "bader_charge_e": -0.87, "largest_move_of_a_film_atom_Å": 0.08, "it_and_its_neighbours_Å": "Ge 0.00 0.00 -0.06; Ta -1.37 0.97 -2.29; Ta 1.37 -0.97 -2.29; Ta 0.00 -2.94 -0.01; Ta -2.77 -0.98 -0.01; Ta 2.77 0.98 -0.02; Ta 0.00 2.94 -0.02; Ta -1.34 -1.90 -2.22; Ta 1.34 1.90 -2.22; Ta 2.68 -1.89 0.01; Ta -2.68 1.89 0.01"}}, {"site_under_the_outermost_atoms_Å": 2.2, "the_guest_lies": "in the site", "formation_energy_eV": {"rev-vdW-DF2": 0.02, "RPBE": 0.07, "BEEF-vdW": 0.11, "r²SCAN+rVV10": -0.14, "range": "0.25 eV, of values near zero", "signs": "differ"}, "energy_over_that_at_4.6_Å_eV": {"rev-vdW-DF2": 0.38, "RPBE": 0.36, "BEEF-vdW": 0.36, "r²SCAN+rVV10": 0.36, "range": "0.02 eV, 5% of their mean size", "signs": "agree"}, "in_rev-vdW-DF2": {"move_off_the_site_Å": 0.21, "height_over_the_clean_face's_outermost_atoms_Å": -2.46, "nearest_neighbours_Å": {"Ta": [2.76, 2.76, 2.83, 2.83, 2.86, 2.86, 2.86, 2.86, 3.13, 3.13, 3.29, 3.29]}, "bader_charge_e": -0.87, "largest_move_of_a_film_atom_Å": 0.13, "it_and_its_neighbours_Å": "Ge 0.00 0.00 -2.46; Ta 1.38 -0.97 -4.64; Ta -1.38 0.97 -4.64; Ta 1.30 -0.92 -0.12; Ta -1.30 0.92 -0.12; Ta 2.69 0.96 -2.22; Ta 0.00 -2.85 -2.22; Ta 0.00 2.85 -2.22; Ta -2.69 -0.96 -2.22; Ta -1.34 -1.89 -4.56; Ta 1.34 1.89 -4.56; Ta 2.69 -1.90 -2.28; Ta -2.69 1.90 -2.28"}}, {"site_under_the_outermost_atoms_Å": 4.6, "the_guest_lies": "in the site", "formation_energy_eV": {"rev-vdW-DF2": -0.36, "RPBE": -0.28, "BEEF-vdW": -0.25, "r²SCAN+rVV10": -0.5, "range": "0.25 eV, 72% of their mean size", "signs": "agree"}, "in_rev-vdW-DF2": {"move_off_the_site_Å": 0.01, "height_over_the_clean_face's_outermost_atoms_Å": -4.58, "nearest_neighbours_Å": {"Ta": [2.86, 2.86, 2.86, 2.86, 2.87, 2.87, 2.88, 2.88, 3.28, 3.28, 3.29, 3.29, 3.32, 3.32]}, "bader_charge_e": -0.9, "largest_move_of_a_film_atom_Å": 0.05, "it_and_its_neighbours_Å": "Ge 0.00 0.00 -4.58; Ta 1.35 -0.95 -2.25; Ta -1.35 0.96 -2.25; Ta 0.01 -2.86 -4.60; Ta -2.70 -0.95 -4.60; Ta 2.70 0.95 -4.60; Ta -0.01 2.87 -4.60; Ta 1.35 -0.95 -6.94; Ta -1.35 0.95 -6.94; Ta -1.34 -1.90 -2.28; Ta 1.35 1.90 -2.28; Ta 2.69 -1.90 -4.60; Ta -2.69 1.90 -4.60; Ta -1.35 -1.91 -6.93; Ta 1.35 1.91 -6.94"}}], "run_times": ["rev-vdW-DF2 single points on a crystal at several volumes in VASP, 2 runs (1 to 2 atoms): 398 to 756 s each on 16 vCPUs (AMD EPYC).", "RPBE single points on a crystal at several volumes in VASP, 2 runs (1 to 2 atoms): 25 to 40 s each on 16 vCPUs (AMD EPYC).", "BEEF-vdW single points on a crystal at several volumes in VASP, 2 runs (1 to 2 atoms): 386 to 414 s each on 16 vCPUs (AMD EPYC).", "r²SCAN+rVV10 single points on a crystal at several volumes in VASP, 2 runs (1 to 2 atoms): 97 to 207 s each on 16 vCPUs (AMD EPYC).", "a search with the learned potential PET-MAD, 4 runs (48 atoms): 24 to 91 s each on 16 vCPUs (AMD EPYC, Intel Xeon).", "rev-vdW-DF2 relaxation of a slab in VASP, with the learned potential PET-MAD choosing the steps, 5 runs (48 atoms): 664 to 1,077 s each on 16 vCPUs (AMD EPYC, Intel Xeon).", "rev-vdW-DF2 single point on a slab in VASP, with Bader's charges by critic2, 4 runs (48 atoms): 451 to 528 s each on 16 vCPUs (AMD EPYC, Intel Xeon).", "RPBE, BEEF-vdW and r²SCAN+rVV10 single points on a slab in VASP, 4 runs (48 atoms): 2,018 to 3,006 s each on 16 vCPUs (AMD EPYC).", "rev-vdW-DF2 test for spin in VASP, 4 runs (48 atoms): 1,109 to 1,924 s each on 16 vCPUs (AMD EPYC, Intel Xeon)."]}